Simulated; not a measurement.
{"formula": "GeSiO4", "space_group": "P3_121", "property": "Pockels effect", "method": {"name": "r²SCAN perturbation theory for χ⁽²⁾, the Raman tensors, the Born charges and the vibrations at Γ, in a clamped cell at 0 K and at low optical frequency", "program": "The DFT code, with our own scripts for combining those by Veithen, Gonze and Ghosez's formula", "known_error": "In our tests on ten bulk crystals with gaps over 1.5 eV in r²SCAN, a main entry was typically 16% from the measured one and 0.6 to 1.3 times it, but three or four times off against films of AlN and GaN, and other entries were rougher."}, "notes": ["r is in Voigt's notation, with x along a and z along c. Symmetry gives the entries that aren't listed, and all change sign in the inverted crystal.", "Each largest value is over all polarisations of the light and directions of the field. The field's sense, which isn't given, is the one that makes r positive, and its parts' signs follow that.", "A field E changes the refractive index n by −n³rE/2.", "The remaining notes are on the crystal's structure and ground state.", "The gap in r²SCAN is typically 20 to 30% too narrow, by our tests."], "values": {"largest_r_pm_per_V": 0.7, "largest_n3r_pm_per_V": 2.96, "largest_n3r_over_the_permittivity_along_the_field_pm_per_V": 0.58, "of_the_largest_r": {"light_polarised": "at θ = 74° from z and φ = 30° from x", "field": "along b", "electrons_part_pm_per_V": 0.5, "ions_part_pm_per_V": 0.2, "clamped_permittivity_along_the_field": 5.12, "vibrations_that_give_most": [{"frequency_cm-1": 285, "part_pm_per_V": 0.2, "kinetic_energy": "60% on O and 34% on Ge"}, {"frequency_cm-1": 128, "part_pm_per_V": 0.15, "kinetic_energy": "93% on O"}, {"frequency_cm-1": 976, "part_pm_per_V": -0.1, "kinetic_energy": "75% on O and 24% on Si"}]}, "r_pm_per_V": {"r11": -0.64, "r41": -0.2}, "electrons_parts_pm_per_V": {"r11": -0.54, "r41": 0.0}, "ions_parts_pm_per_V": {"r11": -0.1, "r41": -0.2}, "refractive_indices_for_light_polarised": {"across c": 1.617, "along c": 1.633}}, "structure": {"cell": {"a": 4.95, "c": 11.063}, "sites": [["Ge", "3a", 0.4577, 0, "1/3"], ["Si", "3b", 0.4588, 0, "5/6"], ["O", "6c", 0.1063, 0.7015, 0.2791], ["O", "6c", 0.1254, 0.7195, 0.7867]], "relaxed_in": "r²SCAN", "starting_structure": "an ordered model of a disordered alloy, made by putting other elements into a structure from the Materials Project or the Crystallography Open Database and relaxing it with the learned potential PET-OMat"}, "ground_state": {"method": "r²SCAN", "program": "dft", "energy_above_hull_meV_per_atom": 41, "magnetic_order": "none"}, "notes_on_the_results": {"notes": ["The electrons' response keeps r²SCAN's own gap, which is about 5.3 eV on its k-mesh, though a mesh can miss the band edges. The cell is clamped, as above its acoustic resonances, so the part that a piezoelectric strain adds is left out.", "The product n³r is largest for about the same light and field as r.", "The ratio of n³r to the clamped permittivity along the field is largest for about the same light and field as r."]}, "run_times": {"this_property": ["r²SCAN DFPT Raman tensors and χ⁽²⁾ with their ground state (18 atoms, 32 k-points, 32-point k-mesh for the density and further k-points of its own for the field's response): 29 s on 16 vCPUs (AMD EPYC).", "r²SCAN DFPT Γ-point phonons, permittivity and Born charges with their ground state (18 atoms, 50 k-points, 50-point k-mesh for the density and further k-points of its own for the field's response): 34 s on 16 vCPUs (AMD EPYC).", "Together these used 17 vCPU-minutes."]}}